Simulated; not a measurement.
{"subject": "AlP with Se on 1.56% of the P sites (3.8×10²⁰ cm⁻³)", "series": ["Dopants on 1.56% of the P sites of AlP (3.8×10²⁰ cm⁻³)", "Se on P in AlP"], "host": {"name": "AlP", "space_group": "F-43m", "conventional_vectors_ang": {"a": [5.478, 0.0, 0.0], "b": [0.0, 5.478, 0.0], "c": [0.0, 0.0, 5.478]}, "about": "Its lattice was relaxed beforehand in our DFT code, with r²SCAN.", "conduction_edge_at": "X", "valence_edge_at": "Γ"}, "cell": {"about": "One neutral dopant in a periodic cell with the undoped lattice, so the dopants form an ordered array, all of them substitutional, with no pairs, clusters or compensating defects. It doesn't show whether so much can be dissolved, or how much of it would be active in a real sample. In particular, one neutral dopant can't form a negative DX centre by taking another's electron.", "formula": "Al64P63Se", "nearest_dopants_apart_ang": 15.5, "vectors_ang": [[0.0, 10.957, 10.957], [10.957, 0.0, 10.957], [10.957, 10.957, 0.0]]}, "structure": {"method": "r²SCAN in VASP 6.6.1 (our patched build), on a k-mesh of 3×3×3, through Γ, with our own optimiser. PBEsol first relaxed 6 starts with no symmetry in a cell of 64 atoms: the dopant on its site, with its neighbours moved out or in, with a bond broken in either of two ways, and shaken. r²SCAN then relaxed the lowest few there, each with the symmetry that it nearly had, and the best once more with no symmetry and a bond stretched. The lowest, and up to three others that might be lower at this concentration, were then relaxed in this cell. A form with less symmetry is taken only if it's lower by about 0.03 eV. In r²SCAN, a dopant whose valence differs from the replaced atom's began with a moment, and unless one is given lost it, or was lower without it. A hybrid's own relaxation, which wasn't run, might trap a carrier that this leaves free.", "site": "P site, beside 4 Al", "point_group": "-43m", "keeps_the_site's_symmetry": true, "dopant's_move_ang": 0.0, "bonds_ang": ["Al 2.524", "Al 2.524", "Al 2.524", "Al 2.524"], "the_replaced_atom's_bonds_ang": ["Al 2.372", "Al 2.372", "Al 2.372", "Al 2.372"], "atoms_near_the_dopant_ang": ["Se 0.000 0.000 0.000", "Al -1.457 1.457 1.457", "Al 1.457 -1.457 1.457", "Al -1.457 -1.457 -1.457", "Al 1.457 1.457 -1.457", "P 2.749 2.749 0.012", "P -2.749 -2.749 0.012", "P 2.749 0.012 2.749", "P -0.012 -2.749 2.749", "P -2.749 0.012 -2.748", "P -0.012 2.749 -2.748", "P 0.012 2.749 2.749", "P -2.749 -0.012 2.749", "P -2.749 2.749 -0.012", "P 0.012 -2.749 -2.748", "P 2.749 -0.012 -2.748", "P 2.749 -2.749 -0.012"]}, "lattice_strain": {"method": "r²SCAN in VASP 6.6.1 (our patched build): the doped cell's stress, less the undoped cell's and corrected for the plane waves' cutoff and the forces left on its atoms, over the host's stiffness. This is the strain that would free the cell, to first order, averaged over the dopant's orientations. It includes the free carriers' own effect. The bands below are at the undoped lattice, and the gap's further change is the undoped host's under this strain, in r²SCAN.", "known_error": "Against measured lattices, for 17 dopants in Si, Ge, diamond, GaAs, GaSb and two oxides, the median error in the strain over the dopants' density was 0.25 Å³, or 9%, with every sign right, which passed our check. In those oxides, Nb's in SrTiO₃ was 1% too large, and Sn's in In₂O₃ 37% too small. It has no layered host.", "mean_linear_strain_percent": 0.021, "linear_strain_over_the_dopants'_density_ang3": 0.55, "gap's_further_change_eV": 0.001}, "bands": {"method": "Each method is a self-consistent run in VASP 6.6.1 (our patched build) on the structure above, with a Gaussian smearing of 0.08 eV and no spin–orbit coupling. Our own script unfolds its orbitals by projecting them on the host's Bloch states. A doped cell's band edge is where most of the weight of the host's edge state has gone, so the dopant's own states may lie in the gap beyond it. Where the dopant splits degenerate states, an edge or valley is the mean of those that fold onto one k-point of the cell. Changes are from the same cell with no dopant, and an edge's own shift is against the mean potential at the cores of the host's atoms beyond the dopant's neighbours. A share on an atom is that of the weight within all the atoms' spheres. Carriers count as free where over half of their orbital (or 35%, if that gives a whole number of them) lies on the host's few states nearest the edge, or nearly all on its nearest dozen, and the edge itself holds some. Two filled orbitals that share one such state evenly count as one. The plane waves reach 330 eV, with the PAW files Al_GW, P_GW and Se_GW. The undoped host's Fermi surface for that many carriers comes from fine k-meshes of its primitive cell, in the same method, at 0 K, and gives the rigid bands' values. The unfolded band's shift and slope at 2 pairs of k-points then give the values with the dopant, and those with the same carriers in a uniform background in its place. Those points lie away from the array's Bragg planes, on HSE06's surface for the nearest of 0.5, 1, 2 or 3 carriers in the cell. An ordered array also slows an orbital just by mixing in the host's states that it folds nearby, as a random alloy wouldn't. So the slope is divided by that which the same mixture of up to 14 of the nearest would have in the rigid bands. The Fermi level and the edges keep the array's repulsion between those states, except among nearly level ones, whose mean is taken. The optical mass is ne²/ε₀ωp², with ωp unscreened, so a measured plasma edge lies lower by about √ε∞. It has no enhancement by phonons. None of these functionals has the carriers' dynamical screening, which narrows a real doped crystal's gap, and only the hybrid has part of their exchange. The array folds host states near the conduction edge onto each other, and the dopant's self-consistent potential mixes them. The scattering potential is the root-mean-square matrix element between those that first become nearly level, about 0.00 eV from the edge and 1.15 Å⁻¹ apart, times the cell's volume. Where a second band is nearly level at the same wavevector, the mean includes the element with it too, which may be zero by symmetry. In the Born approximation the rate of scattering between them goes as its square. It isn't a mobility, and says nothing of scattering between other states. It's left out where the dopant mixes them strongly with further levels.", "known_error": "The masses missed our check against measured plasma energies: for 10 pairs of host and dopant, HSE06's median error was 32%, and the meta-GGAs' 19 to 34%. In HSE06, Mo in In₂O₃ got no mass, and counts as a miss. P in Ge was within 1%, Sn in In₂O₃ about 10% too light, C in GaAs 45% too heavy, and Nb in SrTiO₃ 65% too light. Two labs' masses for Al in ZnO themselves differ by a factor of 1.8. The rise of the absorption edge, or of the Fermi level over the valence edge, missed our check: for 10 donors in oxides and GaN, HSE06's was always above the measured one, by a median of 0.24 eV, or 82%, and the meta-GGAs' by 0.23 to 0.29 eV. It had the right order in 39 of the 41 pairs of one lab's samples that differ by over 0.05 eV. The gap's narrowing by carriers missed our check: for Si in β-Ga₂O₃ and Zn in GaAs, HSE06 gave only about 12% of that inferred from measurements, and the meta-GGAs about 5%. In our tests on F in ZnO and Al in Si, a cutoff of 620 eV with finer grids moved the meta-GGAs' change of gap, Fermi level and mass by at most 1%. For Al in 54 atoms of Si, a finer k-mesh moved HSE06's by 3%, 1% and under 1%. The array's shape matters. For 147 dopants in two shapes of cell, scaled to one concentration, r²SCAN's change of gap differed by a median of 0.012 eV (28% of it), and for one in ten by over 0.04 eV, or more than its own size. Between two shapes of cell, for 120 donors and acceptors in r²SCAN, the dopant's effect on the Fermi level differed by a median of 0.006 eV (2% of its depth), and for one in ten by over 0.04 eV (9%). Its effect on the mass differed by under 4% of the mass for nine in ten.", "HSE06, a screened hybrid": {"k_mesh": "2×2×2, through Γ", "spin": "It was run without spin.", "outcome": "Each dopant gives 1 free electron to the host's conduction band, or 3.8×10²⁰ cm⁻³.", "undoped_gap_eV": 2.286, "gap_change_eV": -0.023, "conduction_edge": {"shift_eV": -0.046, "weight_kept_percent": 99, "on_the_dopant_percent": 1.2, "split_between": [{"shift_eV": -0.121, "weight_percent": 33}, {"shift_eV": -0.01, "weight_percent": 67}]}, "valence_edge": {"shift_eV": -0.024, "weight_kept_percent": 98, "on_the_dopant_percent": 0.5}, "free_electrons": {"with_the_dopant": {"fermi_level_above_the_conduction_edge_eV": 0.234, "fermi_level_above_the_valence_edge_eV": 2.496, "optical_mass_in_electron_masses": 0.367, "unscreened_plasma_energy_eV": 1.19}, "undoped_in_a_uniform_background": {"gap_change_eV": -0.024, "fermi_level_above_the_conduction_edge_eV": 0.245, "optical_mass_in_electron_masses": 0.369, "unscreened_plasma_energy_eV": 1.19}, "undoped_with_rigid_bands": {"fermi_level_above_the_conduction_edge_eV": 0.241, "optical_mass_in_electron_masses": 0.373, "unscreened_plasma_energy_eV": 1.19, "states_at_the_fermi_level_per_eV_cm3": 2.6e+21}}, "band_at_the_fermi_surface": {"slope_over_the_undoped_band's": 1.02, "at_each_pair_of_k_points": [1.02, 1.01], "with_only_the_seven_nearest_put_down_to_the_array": 1.01, "with_the_array's_own_slowing": 1.01, "weight_kept_percent": 94, "on_the_dopant_percent": 1.7, "mostly_in_its_shell": "s", "on_the_replaced_atom_when_undoped_percent": 0.7}, "scattering_potential_for_electrons_eV_ang3": 98.0}, "r²SCAN, a meta-GGA": {"k_mesh": "5×5×5, through Γ", "spin": "It was run without spin.", "outcome": "Each dopant gives 1 free electron to the host's conduction band, or 3.8×10²⁰ cm⁻³.", "undoped_gap_eV": 1.933, "gap_change_eV": -0.005, "conduction_edge": {"shift_eV": -0.029, "weight_kept_percent": 99, "on_the_dopant_percent": 1.2, "split_between": [{"shift_eV": -0.098, "weight_percent": 33}, {"shift_eV": 0.005, "weight_percent": 67}]}, "valence_edge": {"shift_eV": -0.024, "weight_kept_percent": 98, "on_the_dopant_percent": 0.4}, "free_electrons": {"with_the_dopant": {"fermi_level_above_the_conduction_edge_eV": 0.225, "fermi_level_above_the_valence_edge_eV": 2.153, "optical_mass_in_electron_masses": 0.383, "unscreened_plasma_energy_eV": 1.17}, "undoped_in_a_uniform_background": {"gap_change_eV": -0.005, "fermi_level_above_the_conduction_edge_eV": 0.234, "optical_mass_in_electron_masses": 0.385, "unscreened_plasma_energy_eV": 1.17}, "undoped_with_rigid_bands": {"fermi_level_above_the_conduction_edge_eV": 0.234, "optical_mass_in_electron_masses": 0.385, "unscreened_plasma_energy_eV": 1.17, "states_at_the_fermi_level_per_eV_cm3": 2.7e+21}, "rigid_bands'_change_with_spin_orbit_coupling": {"fermi_level's_depth_eV": 0.0, "optical_mass_percent": 0}}, "band_at_the_fermi_surface": {"slope_over_the_undoped_band's": 1.01, "at_each_pair_of_k_points": [1.01, 1.0], "with_only_the_seven_nearest_put_down_to_the_array": 1.0, "with_the_array's_own_slowing": 1.0, "weight_kept_percent": 94, "on_the_dopant_percent": 1.7, "mostly_in_its_shell": "s", "on_the_replaced_atom_when_undoped_percent": 0.7}, "scattering_potential_for_electrons_eV_ang3": 89.0}, "TASK, a meta-GGA made for band gaps": {"k_mesh": "5×5×5, through Γ", "spin": "It was run without spin.", "outcome": "Each dopant gives 1 free electron to the host's conduction band, or 3.8×10²⁰ cm⁻³.", "undoped_gap_eV": 2.491, "gap_change_eV": -0.023, "conduction_edge": {"shift_eV": -0.047, "weight_kept_percent": 99, "on_the_dopant_percent": 1.2, "split_between": [{"shift_eV": -0.129, "weight_percent": 33}, {"shift_eV": -0.007, "weight_percent": 67}]}, "valence_edge": {"shift_eV": -0.024, "weight_kept_percent": 98, "on_the_dopant_percent": 0.4}, "free_electrons": {"with_the_dopant": {"fermi_level_above_the_conduction_edge_eV": 0.233, "fermi_level_above_the_valence_edge_eV": 2.702, "optical_mass_in_electron_masses": 0.367, "unscreened_plasma_energy_eV": 1.19}, "undoped_in_a_uniform_background": {"gap_change_eV": -0.026, "fermi_level_above_the_conduction_edge_eV": 0.247, "optical_mass_in_electron_masses": 0.369, "unscreened_plasma_energy_eV": 1.19}, "undoped_with_rigid_bands": {"fermi_level_above_the_conduction_edge_eV": 0.245, "optical_mass_in_electron_masses": 0.372, "unscreened_plasma_energy_eV": 1.19, "states_at_the_fermi_level_per_eV_cm3": 2.5e+21}}, "band_at_the_fermi_surface": {"slope_over_the_undoped_band's": 1.01, "at_each_pair_of_k_points": [1.01, 1.01], "with_only_the_seven_nearest_put_down_to_the_array": 1.01, "with_the_array's_own_slowing": 1.01, "weight_kept_percent": 92, "on_the_dopant_percent": 1.7, "mostly_in_its_shell": "s", "on_the_replaced_atom_when_undoped_percent": 0.8}, "scattering_potential_for_electrons_eV_ang3": 110.0}, "LAK, a meta-GGA made for gaps and bonding": {"k_mesh": "5×5×5, through Γ", "spin": "It was run without spin.", "outcome": "Each dopant gives 1 free electron to the host's conduction band, or 3.8×10²⁰ cm⁻³.", "undoped_gap_eV": 2.399, "gap_change_eV": -0.005, "conduction_edge": {"shift_eV": -0.029, "weight_kept_percent": 99, "on_the_dopant_percent": 1.3, "split_between": [{"shift_eV": -0.098, "weight_percent": 32}, {"shift_eV": 0.005, "weight_percent": 67}]}, "valence_edge": {"shift_eV": -0.024, "weight_kept_percent": 98, "on_the_dopant_percent": 0.4}, "free_electrons": {"with_the_dopant": {"fermi_level_above_the_conduction_edge_eV": 0.204, "fermi_level_above_the_valence_edge_eV": 2.597, "optical_mass_in_electron_masses": 0.414, "unscreened_plasma_energy_eV": 1.12}, "undoped_in_a_uniform_background": {"gap_change_eV": -0.001, "fermi_level_above_the_conduction_edge_eV": 0.214, "optical_mass_in_electron_masses": 0.417, "unscreened_plasma_energy_eV": 1.12}, "undoped_with_rigid_bands": {"fermi_level_above_the_conduction_edge_eV": 0.214, "optical_mass_in_electron_masses": 0.417, "unscreened_plasma_energy_eV": 1.12, "states_at_the_fermi_level_per_eV_cm3": 2.9e+21}}, "band_at_the_fermi_surface": {"slope_over_the_undoped_band's": 1.01, "at_each_pair_of_k_points": [1.01, 1.0], "with_only_the_seven_nearest_put_down_to_the_array": 1.0, "with_the_array's_own_slowing": 1.0, "weight_kept_percent": 94, "on_the_dopant_percent": 1.8, "mostly_in_its_shell": "s", "on_the_replaced_atom_when_undoped_percent": 0.7}, "scattering_potential_for_electrons_eV_ang3": 89.0}, "agreement": "The methods agree on the number of free carriers. At the undoped lattice the gap narrows in HSE06 and TASK, and changes by no more than 0.01 eV in r²SCAN and LAK. Against the rigid bands', the optical mass changes by no more than 8% in HSE06, r²SCAN, TASK and LAK."}, "run_times": ["PBEsol relaxation of a doped cell in VASP, 6 runs (64 atoms): 111 to 521 s each on 8 vCPUs (AMD EPYC, Intel Xeon).", "r²SCAN relaxation of a doped cell in VASP (64 atoms): 382 s on 16 vCPUs (Intel Xeon).", "r²SCAN relaxation of a doped cell in VASP, 2 runs (64 to 128 atoms): 622 to 784 s each on 32 vCPUs (AMD EPYC).", "r²SCAN bands of the doped cell in VASP (128 atoms): 1,496 s on 32 vCPUs (AMD EPYC).", "r²SCAN stress of the doped cell in VASP (128 atoms): 2,526 s on 32 vCPUs (Intel Xeon).", "r²SCAN stress of the undoped cell in VASP (128 atoms): 2,058 s on 32 vCPUs (AMD EPYC).", "r²SCAN bands of the undoped cell in VASP (128 atoms): 1,629 s on 32 vCPUs (AMD EPYC).", "r²SCAN bands of the undoped cell with carriers in a uniform background in VASP (128 atoms): 1,383 s on 32 vCPUs (Intel Xeon).", "TASK bands of the doped cell in VASP (128 atoms): 1,116 s on 32 vCPUs (AMD EPYC).", "TASK bands of the undoped cell in VASP (128 atoms): 1,895 s on 32 vCPUs (AMD EPYC).", "TASK bands of the undoped cell with carriers in a uniform background in VASP (128 atoms): 1,611 s on 32 vCPUs (AMD EPYC).", "LAK bands of the doped cell in VASP (128 atoms): 1,830 s on 32 vCPUs (AMD EPYC).", "LAK bands of the undoped cell in VASP (128 atoms): 1,322 s on 32 vCPUs (AMD EPYC).", "LAK bands of the undoped cell with carriers in a uniform background in VASP (128 atoms): 1,310 s on 32 vCPUs (Intel Xeon).", "HSE06 bands of the doped cell in VASP (128 atoms): 7,889 s on 32 vCPUs (AMD EPYC).", "HSE06 bands of the undoped cell in VASP (128 atoms): 6,559 s on 32 vCPUs (Intel Xeon).", "HSE06 bands of the undoped cell with carriers in a uniform background in VASP (128 atoms): 8,983 s on 32 vCPUs (AMD EPYC)."]}